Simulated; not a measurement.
{"formula": "La5Si3O", "space_group": "I4/mcm", "property": "surface energy and work function", "of": {"face": "(1 0 1)", "termination": "half a plane of La, with La at 0.11 Å and Si at 0.83 Å beneath it as cut"}, "method": {"name": "r²SCAN on a slab", "program": "dft", "known_error": "In our r²SCAN tests on four faces of Fe and Ni, work functions were 0.25 to 1.0 eV too low, and Fe's mean surface energy matched measurement; other magnets' are untested."}, "notes": ["The slab was started in the crystal's magnetic order, and no other was tried at the face.", "The surface stress is rough: in our test on one face of a metal, it went from 0.8 to 1.9 N/m with the mesh and the thickness.", "The cut leaves half of one plane on each side, and a face that ends in a whole plane can have very different values.", "The cut breaks 18.0 La–La (3.53 to 3.95 Å), 16.5 La–Si (3.13 to 3.57 Å), 3.0 La–O (2.38 Å) and 1.5 Si–Si (2.70 Å) bonds per nm², for the two new faces together.", "The slab is bare and stoichiometric. A learned potential (PET-OMat) chose its cut and starting positions, from which r²SCAN relaxed it, with its middle held. A reconstruction may have been missed, and no other thickness was tried."], "caution": "The crystal's structure or ground state is in some doubt; see the notes after the results.", "structure": {"cell": {"a": 8.116, "c": 14.296}, "sites": [["La", "4c", 0, 0, 0], ["La", "16l", 0.1638, 0.6638, 0.1478], ["Si", "4a", 0, 0, 0.25], ["Si", "8h", 0.3824, 0.8824, 0], ["O", "4b", 0, 0.5, 0.25]], "relaxed_in": "r²SCAN", "starting_structure": "a calculated one from the Alexandria database", "slab": {"atoms": 72, "thickness_A": 14.1, "surface_cell": {"a": 9.17, "b": 14.69, "gamma": 97.7}}}, "values": {"surface_energy_J_per_m2": 0.96, "work_function_eV": 2.53, "tensile_surface_stress_averaged_over_directions_N_per_m": 0.4, "outer_atoms_move_out_from_slab_middle_A": {"La": -0.28}}, "ground_state": {"method": "r²SCAN", "program": "dft", "energy_above_hull_meV_per_atom": 18, "magnetic_order": "ferromagnetic"}, "notes_on_the_results": {"notes": ["Another cut of this face gives 0.93 J/m², as the mean of its two sides.", "Another cut of this face gives 0.95 J/m², as the mean of its two sides.", "The remaining notes are on the crystal's structure and ground state.", "DFT often gives a metal weak moments that the real one lacks, so this one's may not be real."]}, "run_times": {"this_property": ["The learned potential PET-OMat, first guess at the structure, which DFT may not use (18 atoms): 10 s on 4 vCPUs (AMD EPYC).", "The learned potential PET-OMat, screening and relaxations of candidate slabs, 3 runs (at most 96 atoms): from 2.2 min (1 face) to 5.8 min (12 faces) on 16 vCPUs, summing to 10 min.", "r²SCAN relaxation in a fixed cell, 6 runs (spin-polarised, cell with vacuum): from 1.9 min (54 atoms, 15 k-points, 5 steps) to 15 min (72 atoms, 12 k-points, 9 steps) on 16 vCPUs (AMD EPYC), summing to 40 min.", "r²SCAN single point, 9 runs (spin-polarised): from 2.7 min (18 atoms, 448 k-points) to 13 min (72 atoms, 24 k-points, cell with vacuum) on 16 vCPUs (AMD EPYC), summing to 50 min.", "Together these used 27 vCPU-hours.", "These runs were for 5 cuts of its faces together."]}}